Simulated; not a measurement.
{"formula": "Y4Ag3Ga", "space_group": "R-3m", "property": "plasma frequency and Fermi velocity", "method": {"name": "r²SCAN", "program": "The DFT code and BoltzTraP2 26.3.1", "known_error": "In our tests on 28 metals, its plasma frequencies missed the measured ones by 13% in the median and were mostly too high, most of all in the magnets Fe and FeSn, at 1.7 and 2.6 times the measured."}, "notes": ["BoltzTraP2 interpolated the bands from 826 irreducible k-points. The sums over the Fermi surface are at 300 K, without spin–orbit coupling. The plasma frequency is Drude's, unscreened. All electrons are taken to have one mean free path λ, which isn't calculated. Correlations that make electrons heavier are left out."], "structure": {"cell": {"a": 5.103, "c": 25.147}, "sites": [["Y", "6c", 0, 0, 0.1262], ["Y", "6c", 0, 0, 0.376], ["Ag", "3a", 0, 0, 0], ["Ag", "6c", 0, 0, 0.2513], ["Ga", "3b", 0, 0, 0.5]], "relaxed_in": "r²SCAN", "starting_structure": "a calculated one from the Alexandria database"}, "values": {"plasma_frequency_eV": 3.81, "rms_fermi_velocity_1e5_m_per_s": 4.31, "resistivity_times_mean_free_path_1e-16_ohm_m2": 15.8, "lowest_plasma_frequency_eV": 3.76, "highest_plasma_frequency_eV": 3.9, "resistivity_times_mean_free_path_along_best_axis_1e-16_ohm_m2": 15.3, "resistivity_times_mean_free_path_along_worst_axis_1e-16_ohm_m2": 16.0}, "ground_state": {"method": "r²SCAN", "program": "dft", "energy_above_hull_meV_per_atom": 17, "magnetic_order": "none"}, "notes_on_the_results": {"notes": ["The plasma frequency is 3.76 eV in the ab plane and 3.90 along c, with a root mean square of 3.81. On their own k-mesh, these sums have 0.71 states per eV and atom at the Fermi level.", "The resistivity times λ is 16.0 × 10⁻¹⁶ Ω m² in the ab plane and 15.3 along c, with a harmonic mean of 15.8."]}, "run_times": {"this_property": ["r²SCAN single point with band energies (8 atoms, 256 k-points, bands at 58 k-points): 17 s on 4 vCPUs (AMD EPYC).", "r²SCAN single point with band energies, 6 runs (8 atoms, 256 k-points): from 11 s (bands at 132 k-points) to 22 s (bands at 320 k-points) on 16 vCPUs (AMD EPYC), summing to 89 s.", "BoltzTraP2, band interpolation and Boltzmann transport, 4 runs (8 atoms, 6 bands): from 4 s (58 irreducible k-points) to 9 s (826 irreducible k-points) on 4 vCPUs (AMD EPYC), summing to 22 s.", "Together these used 26 vCPU-minutes."]}}